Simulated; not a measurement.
{"formula": "La5CuBi3", "space_group": "P6_3/mcm", "property": "a calculation that gave no result", "of": {"calculation": "a search for hops corrected by DFT", "settings": {"ion": "La", "by": "interstitial", "directions": 3}}, "method": {"name": "a search for hops corrected by DFT, for the crystal as relaxed in r²SCAN+rVV10", "program": "UPET 0.3.1, and the DFT code"}, "caution": "The crystal's structure or ground state is in some doubt; see the notes after the results.", "structure": {"cell": {"a": 9.789, "c": 6.744}, "sites": [["La", "4d", "1/3", "2/3", 0], ["La", "6g", 0.2552, 0, 0.25], ["Cu", "2b", 0, 0, 0], ["Bi", "6g", 0.6157, 0, 0.25]], "relaxed_in": "r²SCAN+rVV10", "starting_structure": "a calculated one from the Materials Project"}, "ground_state": {"method": "r²SCAN+rVV10", "program": "dft", "energy_above_hull_meV_per_atom": 29, "magnetic_order": "ferromagnetic"}, "notes_on_the_results": {"notes": ["No barrier is given for interstitial La in all three directions, since DFT didn't settle the saddle in 10 steps from the learned potential's structure. The search ran in the learned potential PET-OMat, in a supercell of 54 atoms that repeats every 11.9 Å, with the crystal's lattice held. The interstitial is neutral, since the crystal is a metal. As the potential relaxes it in this supercell, without DFT, the interstitial can rest in several forms. Form A is at (0.00, 0.03, 0.11), with 2 Cu at 2.84 to 3.14 Å and 3 La at 2.98 to 3.08 Å (2 atoms of Cu have moved up to 2.4 Å). Form B, which is 0.36 eV higher, is at (0.08, 0.08, 0.01), with 3 Cu at 2.84 to 3.19 Å and 3 La at 2.95 to 3.05 Å (1 atom of Cu has moved 2.1 Å). Form C, which is 0.50 eV higher, is at (0.10, 0.41, 0.03), with 3 La at 2.91 to 3.22 Å and 3 Bi at 3.01 to 3.27 Å. Form D, which is 0.52 eV higher, is a pair of La atoms 2.95 Å apart that share one La2 site. Energies are counted from the interstitial's lowest form, and the potential's values, in the same supercell, are in brackets. Those values, all of the potential's other figures below and the lengths of the hops come from structures that the potential relaxed and DFT didn't. The interstitial's hop calculated in r²SCAN+rVV10 is one from form C to form D, in which 2 atoms move together, by 2.82 and 1.03 Å, with its saddle at 0.91 eV (1.17). DFT's steps broke off before they had settled the saddle at 0.91 eV, so that energy is only the last step's, and is no result. The potential's own energies, on structures that it relaxed and DFT didn't, give 1.17 eV in this supercell. Taken as they stand, DFT's give a path in all three directions at 0.91 eV. That figure comes from a run that broke down, so it is no result. The path also needs 2 other kinds of hop, with lower saddles, which only the potential calculated. As the potential relaxes it, form A has equivalent places 0.6 Å apart, which the search counts as one. No saddle was sought for the step between them, so if the path needs that step, the barrier may be higher. For such a defect a potential can be much farther from DFT than for a simple ion in a salt. In the supercell the potential has 0.69 eV for the saddle that limits its own easiest path, and on the same structures, with no atom moved, a second potential, MACE-MPA-0, has 0.63 eV.", "The remaining notes are on the crystal's structure and ground state.", "DFT often gives a metal weak moments that the real one lacks, so this one's may not be real."]}, "run_times": {"this_calculation": ["The learned potential PET-OMat, relaxations and nudged elastic bands for an interstitial's hops, then single points of the smaller cell in MACE-MPA-0 (55 atoms, at least 31 paths, minima and saddles relaxed again with 325 atoms): 2.1 h on 16 vCPUs (AMD EPYC).", "The learned potential PET-OMat, finite-difference Hessian to precondition DFT's steps, 2 runs (55 atoms): 22 to 27 s each on 4 vCPUs (AMD EPYC).", "r²SCAN+rVV10 single point, 14 runs (55 atoms, 32 k-points, spin-polarised): 8.7 to 24 min each on 16 vCPUs, summing to 4.0 h.", "Together these used 97 vCPU-hours."]}}